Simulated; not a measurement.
{"formula": "Ca3La2Ru2", "space_group": "C2/m", "property": "Bader charges", "method": {"name": "r²SCAN, with Bader's analysis of the density", "program": "our DFT code", "known_error": "In our tests on over 100 crystals, our DFT code's and VASP's mean charges of an element differed by 0.01 e in the median, and by about 0.3 e at most, in perchlorates, where our DFT code's match a calculation with all the electrons."}, "notes": ["Sites are numbered by element in the order of the structure's list, and are given only where an element's atoms differ by 0.05 e or more.", "A Bader charge is not an oxidation state: in a salt it's usually smaller, and in an alloy it also counts how the atoms share the space.", "Our own script averages the atoms' charges, and gives any maximum of the density on a bond between two like atoms of a non-metal or metalloid to those atoms.", "Electrons between the atoms, as in an electride, count as an atom's unless the density has a maximum there."], "structure": {"cell": {"a": 12.916, "b": 3.913, "c": 8.987, "beta": 111.94}, "sites": [["Ca", "2a", 0, 0, 0], ["Ca", "4i", 0.1253, 0, 0.4185], ["La", "4i", 0.3168, 0, 0.1918], ["Ru", "4i", 0.3044, 0, 0.794]], "relaxed_in": "r²SCAN", "starting_structure": "a calculated one from the Alexandria database"}, "values": {"mean_charges_e": {"Ca": 1.07, "La": 0.63, "Ru": -2.25}, "charges_of_unlike_sites_e": {"Ca1": 1.23, "Ca2": 1.0}, "mean_basin_volumes_Å3": {"Ca": 20.8, "La": 33.1, "Ru": 41.0}}, "ground_state": {"method": "r²SCAN", "program": "our DFT code", "energy_above_hull_meV_per_atom": 49, "magnetic_order": "none"}, "run_times": {"this_property": ["Our DFT code, r²SCAN single point with Bader charges (7 atoms, 441 k-points): 15 s on 16 vCPUs (AMD EPYC)."]}}